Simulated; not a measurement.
{"material": "LaGaO₃/Sr₀.₅Pb₀.₅TiO₃ on SrTiO₃(001)", "family": "junctions of perovskite oxides", "design": {"substrate": "SrTiO3", "face": "001", "first": "LaGaO3", "second": "Sr0.5Pb0.5TiO3"}, "junction": "LaGaO₃/Sr₀.₅Pb₀.₅TiO₃ on SrTiO₃(001)", "structure": "perovskite", "substrate": "SrTiO₃", "face": "(001)", "method": {"program": "dft", "version": "0.2.0 for most permittivities and relaxations of superlattices", "settings": "PAW at 520 eV. Each layer is relaxed in r²SCAN as a strained bulk crystal. Its band edges are those of a dielectric-dependent hybrid, which is PBE0 with its share of exact exchange set once to the inverse of the layer's electronic permittivity in r²SCAN. r²SCAN adds the shifts from a finer k-mesh and from spin–orbit coupling. The potentials at the atoms of an r²SCAN superlattice line up the two layers, whose middles are held while the interfaces relax, and the barriers are the mean of its two interfaces'."}, "check_against_measurements": {"summary": "The barrier for holes was compared with five measured junctions (Schafranek et al., 2011; Treske et al., 2015; Baniecki et al., 2017; Kim et al., 2019; Hoffmann et al., 2026), which are too few for a verdict. Two of the five are photoemission values that their authors think 0.3 and 0.4 eV too small, and two more junctions were left out since laboratories disagree. Its mean error was 0.58 eV in a value, more than the measured values' mean size of 0.34 eV, and 0.43 eV in a change between two junctions, which beats predicting no change (0.73 eV) only through one of the five. Two barriers calculated as 1.1 eV were measured as 0.16 and 0.30 eV, and one calculated as −0.54 eV as 0.15 eV. HSE06, which hadn't been chosen beforehand, did better on the same five, with 0.37 eV in a value and 0.16 eV in a change. The barrier for electrons did worse than predicting no change, with a mean error of 1.2 eV on six junctions, whose values were derived from valence offsets and gaps, or from tunnelling fits that their authors call underestimates (Kim et al., 2017 and 2019; Cho et al., 2021). Alloys and the gaps are unchecked.", "properties": {"barrier for holes": {"bar": "missed, with too few cases, an error in a change of 0.43 eV, against a bar of 0.35 and 0.73 for predicting no change, and an error in a value of 0.58 eV, against a bar of 0.17", "least_change_taken_as_resolved": "0.75 eV"}}, "failed": {"barrier for electrons": "an error in a change of 0.83 eV, against a bar of 0.13 and 0.27 for predicting no change"}}, "warnings": "An alloy is one small ordered cell, the interfaces are undoped, and the atoms don't vibrate. Whether a layer could be grown, or would relax its strain, separate or take another structure, is untested. Each bulk layer keeps a centre of inversion, so a ferroelectric is calculated unpolarised. The superlattice's free planes can polarise. In five junctions with a titanate, barring their moves in the plane changed the r²SCAN line-up by up to 0.05 eV. Relaxed in the DFT code's r²SCAN, eleven alloys' lattice constants lay from 0.1% below to 0.8% above the interpolated ones, so an alloy's strains can be out by that much. Two B cations in equal amounts are in rock-salt order, whose gap may be far from a random alloy's. The layers share an AO plane at one interface and a BO₂ plane at the other, and the barriers are the mean of the two. Those planes leave no charge even where the cations' valences differ, so any electron gas is left out.", "definitions": "The barrier for electrons is the second layer's conduction edge less the first's, and that for holes is the first's valence edge less the second's. Of the four methods, the last is the result, and the only one that the check against measurements speaks of. The substrate only sets the lattice in the plane. Strain is positive under tension, against a lattice that in an alloy is interpolated linearly between calculated ones.", "barriers_from_the_first_layer_into_the_second_eV": {"r²SCAN": {"electrons": -1.987, "holes": -0.579}, "HSE06": {"electrons": -1.859, "holes": -0.933}, "dielectric-dependent hybrid": {"electrons": -2.037, "holes": -1.168}, "that hybrid with spin–orbit coupling": {"electrons": -2.066, "holes": -1.176}}, "calculated_alignment": "straddling (type I)", "layers": [{"material": "LaGaO₃", "is_an_ordered_model_of_an_alloy": false, "strains_along_the_cell_vectors_in_the_plane_percent": [0.27, 0.27], "principal_strains_in_the_plane_percent": [0.27, 0.27], "strain_along_the_growth_percent": -0.28, "mean_bonds_A": {"Ga–O": 1.982}, "mean_B_O_B_angles_degrees": {"in the plane": 160.0, "across the plane": 157.4}, "electronic_permittivity_r2scan": 4.63, "share_of_exact_exchange": 0.216, "orbitals_of_the_edges_r2scan": {"valence": {"O 2p": 0.932, "La 5p": 0.015, "La 5d": 0.04, "La 4f": 0.008}, "conduction": {"O 2s": 0.251, "O 2p": 0.09, "Ga 4s": 0.512, "La 5s": 0.013, "La 6s": 0.073, "La 5d": 0.052, "La 4f": 0.009}}, "gap_eV": {"r²SCAN": 4.358, "HSE06": 5.389, "dielectric-dependent hybrid": 5.776, "that hybrid with spin–orbit coupling": 5.777}, "structure_before_relaxing_A": {"symbols": ["O", "O", "O", "O", "O", "O", "O", "O", "O", "O", "O", "O", "Ga", "Ga", "Ga", "Ga", "La", "La", "La", "La"], "cell": [[5.524, 0.0, 0.0], [0.0, 5.524, 0.0], [0.0, 0.0, 7.777301]], "positions": [[1.2429, 1.5191, -0.194455], [4.0049, 1.2429, 0.194455], [1.5191, 4.2811, -0.194455], [4.2811, 4.0049, 0.194455], [0.276168, 0.0, 1.944325], [2.485832, 2.762, 1.944325], [1.2429, 1.5191, 4.083106], [4.0049, 1.2429, 3.694196], [1.5191, 4.2811, 4.083106], [4.2811, 4.0049, 3.694196], [-0.276168, 0.0, 5.832976], [3.038168, 2.762, 5.832976], [0.0, 0.0, 0.0], [2.762, 2.762, 0.0], [0.0, 0.0, 3.888651], [2.762, 2.762, 3.888651], [2.762, 0.0, 1.944325], [0.0, 2.762, 1.944325], [2.762, 0.0, 5.832976], [0.0, 2.762, 5.832976]]}, "structure_after_relaxing_A": {"symbols": ["O", "O", "O", "O", "O", "O", "O", "O", "O", "O", "O", "O", "Ga", "Ga", "Ga", "Ga", "La", "La", "La", "La"], "cell": [[5.524, 0.0, 0.0], [0.0, 5.524, 0.0], [0.0, 0.0, 7.768151]], "positions": [[1.249102, 1.516124, 7.479342], [4.011102, 1.245876, 0.288809], [1.512898, 4.278124, 7.479342], [4.274898, 4.007876, 0.288809], [0.384251, 0.051706, 1.942038], [2.377749, 2.813706, 1.942038], [1.249102, 1.516124, 4.172884], [4.011102, 1.245876, 3.595267], [1.512898, 4.278124, 4.172884], [4.274898, 4.007876, 3.595267], [5.139749, -0.051706, 5.826113], [3.146251, 2.710294, 5.826113], [0.0, -0.0, 0.0], [2.762, 2.762, 0.0], [0.0, -0.0, 3.884075], [2.762, 2.762, 3.884075], [2.792411, -0.119571, 1.942038], [-0.030411, 2.642429, 1.942038], [2.731589, 0.119571, 5.826113], [0.030411, 2.881571, 5.826113]]}}, {"material": "Sr₀.₅Pb₀.₅TiO₃", "is_an_ordered_model_of_an_alloy": true, "strains_along_the_cell_vectors_in_the_plane_percent": [-0.36, -0.36], "principal_strains_in_the_plane_percent": [-0.36, -0.36], "strain_along_the_growth_percent": 0.46, "mean_bonds_A": {"Ti–O": 1.961}, "mean_B_O_B_angles_degrees": {"in the plane": 172.2, "across the plane": 179.9}, "electronic_permittivity_r2scan": 6.53, "share_of_exact_exchange": 0.153, "orbitals_of_the_edges_r2scan": {"valence": {"O 2p": 0.734, "Pb 6s": 0.264}, "conduction": {"Ti 3d": 0.994}}, "gap_eV": {"r²SCAN": 1.791, "HSE06": 2.598, "dielectric-dependent hybrid": 2.571, "that hybrid with spin–orbit coupling": 2.535}, "structure_before_relaxing_A": {"symbols": ["O", "O", "O", "O", "O", "O", "O", "O", "O", "O", "O", "O", "Ti", "Ti", "Ti", "Ti", "Sr", "Pb", "Sr", "Pb"], "cell": [[5.524, 0.0, 0.0], [0.0, 5.524, 0.0], [0.0, 0.0, 7.857019]], "positions": [[1.2429, 1.5191, -0.196435], [4.0049, 1.2429, 0.196435], [1.5191, 4.2811, -0.196435], [4.2811, 4.0049, 0.196435], [0.276186, 0.0, 1.964255], [2.485814, 2.762, 1.964255], [1.5191, 1.2429, 4.124945], [4.2811, 1.5191, 3.732074], [1.2429, 4.0049, 4.124945], [4.0049, 4.2811, 3.732074], [-0.276186, 0.0, 5.892764], [3.038186, 2.762, 5.892764], [0.0, 0.0, 0.0], [2.762, 2.762, 0.0], [0.0, 0.0, 3.928509], [2.762, 2.762, 3.928509], [2.762, 0.0, 1.964255], [0.0, 2.762, 1.964255], [2.762, 0.0, 5.892764], [0.0, 2.762, 5.892764]]}, "structure_after_relaxing_A": {"symbols": ["O", "O", "O", "O", "O", "O", "O", "O", "O", "O", "O", "O", "Ti", "Ti", "Ti", "Ti", "Sr", "Pb", "Sr", "Pb"], "cell": [[5.524, 0.0, 0.0], [0.0, 5.524, 0.0], [0.0, -0.000432, 7.875706]], "positions": [[1.302076, 1.459472, 7.873967], [4.034613, 1.272602, 0.001596], [1.489387, 4.250966, 7.87411], [4.221924, 4.064096, 0.00174], [0.002323, -0.000108, 1.968927], [2.759431, 2.761892, 1.968927], [1.489387, 1.272387, 3.93945], [4.221924, 1.459688, 3.936113], [1.302076, 4.06388, 3.939593], [4.034613, 4.251182, 3.936257], [5.521677, -0.000324, 5.90678], [2.764569, 2.761676, 5.90678], [-0.0, 0.0, 0.0], [2.762, 2.762, -0.0], [-0.0, -0.000216, 3.937853], [2.762, 2.761784, 3.937853], [2.762085, -0.000108, 1.968927], [0.00027, 2.761892, 1.968927], [2.761915, -0.000324, 5.90678], [-0.00027, 2.761676, 5.90678]]}}], "superlattice": {"thicknesses_A": {"LaGaO₃": 21.4, "Sr₀.₅Pb₀.₅TiO₃": 25.6}, "atoms_held": [1, 3, 6, 8, 11, 14, 17, 20, 23, 26, 29, 31, 34, 36, 39, 42, 45, 48, 51, 53, 56, 59, 63, 66, 70, 73, 76, 79, 82, 85, 89, 92, 95, 98, 102, 105, 108, 111, 115, 118], "structure_before_relaxing_A": {"symbols": ["O", "O", "O", "O", "O", "O", "O", "O", "O", "O", "O", "O", "O", "O", "O", "O", "O", "O", "O", "O", "O", "O", "O", "O", "O", "O", "O", "O", "O", "O", "O", "O", "O", "Ga", "Ga", "Ga", "Ga", "Ga", "Ga", "Ga", "Ga", "Ga", "Ga", "Ga", "La", "La", "La", "La", "La", "La", "La", "La", "La", "La", "La", "O", "O", "O", "O", "O", "O", "O", "O", "O", "O", "O", "O", "O", "O", "O", "O", "O", "O", "O", "O", "O", "O", "O", "O", "O", "O", "O", "O", "O", "O", "O", "O", "O", "O", "O", "O", "O", "O", "O", "Ti", "Ti", "Ti", "Ti", "Ti", "Ti", "Ti", "Ti", "Ti", "Ti", "Ti", "Ti", "Ti", "Sr", "Sr", "Sr", "Pb", "Pb", "Pb", "Sr", "Sr", "Sr", "Sr", "Pb", "Pb", "Pb"], "cell": [[5.524, 0.0, 0.0], [0.0, 5.524, 0.0], [0.0, -0.001404, 46.95846]], "positions": [[1.249102, 1.51472, 46.669651], [1.249102, 1.516124, 7.479342], [1.249102, 1.516124, 15.247493], [4.011102, 1.245876, 8.05696], [4.011102, 1.245876, 15.825111], [1.512898, 4.27672, 46.669651], [1.512898, 4.278124, 7.479342], [1.512898, 4.278124, 15.247493], [4.274898, 4.007876, 8.05696], [4.274898, 4.007876, 15.825111], [0.384251, 0.051706, 1.942038], [0.384251, 0.051706, 9.710189], [0.384251, 0.051706, 17.47834], [2.377749, 2.813706, 1.942038], [2.377749, 2.813706, 9.710189], [2.377749, 2.813706, 17.47834], [1.249102, 1.516124, 4.172884], [1.249102, 1.516124, 11.941035], [1.249102, 1.516124, 19.709186], [4.011102, 1.245876, 3.595267], [4.011102, 1.245876, 11.363418], [4.011102, 1.245876, 19.131569], [1.512898, 4.278124, 4.172884], [1.512898, 4.278124, 11.941035], [1.512898, 4.278124, 19.709186], [4.274898, 4.007876, 3.595267], [4.274898, 4.007876, 11.363418], [4.274898, 4.007876, 19.131569], [5.139749, 5.472294, 5.826113], [5.139749, 5.472294, 13.594264], [3.146251, 2.710294, 5.826113], [3.146251, 2.710294, 13.594264], [3.146251, 2.710294, 21.362415], [0.0, -0.0, 0.0], [0.0, -0.0, 7.768151], [0.0, -0.0, 15.536302], [2.762, 2.762, 7.768151], [2.762, 2.762, 15.536302], [0.0, -0.0, 3.884075], [0.0, -0.0, 11.652226], [0.0, -0.0, 19.420377], [2.762, 2.762, 3.884075], [2.762, 2.762, 11.652226], [2.762, 2.762, 19.420377], [2.792411, 5.404429, 1.942038], [2.792411, 5.404429, 9.710189], [2.792411, 5.404429, 17.47834], [5.493589, 2.642429, 1.942038], [5.493589, 2.642429, 9.710189], [5.493589, 2.642429, 17.47834], [2.731589, 0.119571, 5.826113], [2.731589, 0.119571, 13.594264], [0.030411, 2.881571, 5.826113], [0.030411, 2.881571, 13.594264], [0.030411, 2.881571, 21.362415], [1.302076, 1.459796, 23.329602], [1.302076, 1.459364, 31.205308], [1.302076, 1.458932, 39.081014], [4.034613, 1.272494, 23.332937], [4.034613, 1.272062, 31.208643], [4.034613, 1.27163, 39.084349], [4.034613, 1.272602, 0.001596], [1.489387, 4.25129, 23.329745], [1.489387, 4.250858, 31.205451], [1.489387, 4.250426, 39.081157], [4.221924, 4.063988, 23.333081], [4.221924, 4.063556, 31.208787], [4.221924, 4.063124, 39.084493], [4.221924, 4.064096, 0.00174], [0.002323, -0.000216, 25.300268], [0.002323, -0.000648, 33.175974], [0.002323, -0.00108, 41.05168], [2.759431, 2.761784, 25.300268], [2.759431, 2.761352, 33.175974], [2.759431, 2.76092, 41.05168], [1.489387, 1.272279, 27.270791], [1.489387, 1.271847, 35.146497], [1.489387, 1.271415, 43.022203], [4.221924, 1.45958, 27.267454], [4.221924, 1.459148, 35.14316], [4.221924, 1.458716, 43.018866], [1.302076, 4.063772, 27.270934], [1.302076, 4.06334, 35.14664], [1.302076, 4.062908, 43.022346], [4.034613, 4.251074, 27.267598], [4.034613, 4.250642, 35.143304], [4.034613, 4.25021, 43.01901], [5.521677, -0.0, 21.362415], [5.521677, -0.000432, 29.238121], [5.521677, -0.000864, 37.113827], [5.521677, -0.001296, 44.989533], [2.764569, 2.761568, 29.238121], [2.764569, 2.761136, 37.113827], [2.764569, 2.760704, 44.989533], [0.0, -0.000108, 23.331341], [0.0, -0.00054, 31.207047], [0.0, -0.000972, 39.082753], [2.762, 2.761892, 23.331341], [2.762, 2.76146, 31.207047], [2.762, 2.761028, 39.082753], [2.762, 2.762, -0.0], [0.0, -0.000324, 27.269194], [0.0, -0.000756, 35.1449], [0.0, -0.001188, 43.020606], [2.762, 2.761676, 27.269194], [2.762, 2.761244, 35.1449], [2.762, 2.760812, 43.020606], [2.762085, -0.000216, 25.300268], [2.762085, -0.000648, 33.175974], [2.762085, -0.00108, 41.05168], [0.00027, 2.761784, 25.300268], [0.00027, 2.761352, 33.175974], [0.00027, 2.76092, 41.05168], [2.761915, -0.0, 21.362415], [2.761915, -0.000432, 29.238121], [2.761915, -0.000864, 37.113827], [2.761915, -0.001296, 44.989533], [5.52373, 2.761568, 29.238121], [5.52373, 2.761136, 37.113827], [5.52373, 2.760704, 44.989533]]}, "structure_after_relaxing_A": {"symbols": ["O", "O", "O", "O", "O", "O", "O", "O", "O", "O", "O", "O", "O", "O", "O", "O", "O", "O", "O", "O", "O", "O", "O", "O", "O", "O", "O", "O", "O", "O", "O", "O", "O", "Ga", "Ga", "Ga", "Ga", "Ga", "Ga", "Ga", "Ga", "Ga", "Ga", "Ga", "La", "La", "La", "La", "La", "La", "La", "La", "La", "La", "La", "O", "O", "O", "O", "O", "O", "O", "O", "O", "O", "O", "O", "O", "O", "O", "O", "O", "O", "O", "O", "O", "O", "O", "O", "O", "O", "O", "O", "O", "O", "O", "O", "O", "O", "O", "O", "O", "O", "O", "Ti", "Ti", "Ti", "Ti", "Ti", "Ti", "Ti", "Ti", "Ti", "Ti", "Ti", "Ti", "Ti", "Sr", "Sr", "Sr", "Pb", "Pb", "Pb", "Sr", "Sr", "Sr", "Sr", "Pb", "Pb", "Pb"], "cell": [[5.524, 0.0, 0.0], [0.0, 5.524, 0.0], [0.0, -0.001404, 46.95846]], "positions": [[1.460712, 1.307171, 46.844453], [1.249102, 1.516124, 7.479342], [1.23655, 1.526594, 15.248063], [4.011102, 1.245876, 8.05696], [3.995973, 1.229342, 15.824517], [1.365046, 4.075112, 46.851487], [1.512898, 4.278124, 7.479342], [1.522009, 4.287411, 15.255158], [4.274898, 4.007876, 8.05696], [4.282778, 3.998193, 15.828121], [0.334219, 0.022215, 1.956751], [0.384251, 0.051706, 9.710189], [0.368671, 0.051489, 17.473412], [2.447037, 2.769378, 1.951067], [2.377749, 2.813706, 9.710189], [2.397707, 2.796601, 17.471465], [1.221994, 1.551805, 4.145152], [1.249102, 1.516124, 11.941035], [1.22077, 1.52096, 19.675535], [3.98166, 1.223229, 3.61691], [4.011102, 1.245876, 11.363418], [4.025479, 1.262101, 19.172543], [1.546013, 4.31103, 4.143286], [1.512898, 4.278124, 11.941035], [1.448729, 4.215056, 19.651876], [4.305399, 3.979166, 3.610958], [4.274898, 4.007876, 11.363418], [4.254397, 4.00993, 19.186098], [5.148762, 5.471244, 5.824832], [5.139749, 5.472294, 13.594264], [3.140228, 2.71196, 5.83006], [3.146251, 2.710294, 13.594264], [3.057208, 2.738818, 21.397501], [0.002922, -0.043763, -0.007994], [0.0, 0.0, 7.768151], [-0.00396, 0.001386, 15.536467], [2.762, 2.762, 7.768151], [2.765296, 2.759485, 15.536754], [-0.010984, 0.010689, 3.8834], [0.0, -0.0, 11.652226], [0.009045, -0.003463, 19.413441], [2.77473, 2.773009, 3.895666], [2.762, 2.762, 11.652226], [2.737387, 2.745736, 19.415862], [2.762545, 5.468408, 1.934695], [2.792411, 5.404429, 9.710189], [2.789929, 5.404452, 17.49562], [5.516656, 2.700764, 1.929248], [5.493589, 2.642429, 9.710189], [5.501869, 2.650289, 17.490473], [2.731772, 0.129152, 5.826443], [2.731589, 0.119571, 13.594264], [0.031743, 2.891523, 5.824834], [0.030411, 2.881571, 13.594264], [0.009624, 2.880385, 21.294999], [1.28246, 1.446588, 23.120977], [1.302076, 1.459364, 31.205308], [1.267726, 1.508617, 39.044355], [4.037406, 1.253436, 23.442911], [4.034613, 1.272062, 31.208643], [4.012304, 1.301837, 39.117175], [4.172891, 1.401432, 0.26141], [1.448791, 4.176731, 23.141847], [1.489387, 4.250858, 31.205451], [1.487785, 4.290337, 39.05548], [4.231617, 4.024128, 23.450491], [4.221924, 4.063556, 31.208787], [4.19779, 4.100553, 39.119292], [4.098415, 4.153653, 0.262993], [0.149879, -0.078488, 25.29083], [0.002323, -0.000648, 33.175974], [0.08274, 0.075358, 41.055421], [2.62535, 2.745033, 25.286395], [2.759431, 2.761352, 33.175974], [2.646789, 2.764904, 41.056835], [1.465027, 1.265502, 27.325205], [1.489387, 1.271847, 35.146497], [1.399812, 1.385769, 43.125258], [4.167083, 1.355735, 27.205594], [4.221924, 1.459148, 35.14316], [4.139553, 1.410054, 42.933665], [1.344322, 4.061579, 27.329821], [1.302076, 4.06334, 35.14664], [1.38164, 4.171751, 43.122987], [4.089785, 4.153653, 27.188361], [4.034613, 4.250642, 35.143304], [4.08327, 4.206458, 42.942431], [5.269972, -0.06517, 21.403674], [5.480981, -0.059434, 29.234863], [5.521677, -0.000864, 37.113827], [5.339477, 0.056405, 44.986275], [2.818658, 2.757593, 29.237552], [2.764569, 2.761136, 37.113827], [2.943324, 2.755056, 45.003087], [-0.040441, 0.096188, 23.295761], [0.0, -0.00054, 31.207047], [0.030753, -0.081415, 39.09762], [2.76883, 2.831424, 23.304477], [2.762, 2.76146, 31.207047], [2.774199, 2.699949, 39.080585], [2.729339, 2.733088, -0.03678], [0.018289, 0.091661, 27.257011], [0.0, -0.000756, 35.1449], [-0.014897, -0.118652, 43.069957], [2.746784, 2.820771, 27.256804], [2.762, 2.761244, 35.1449], [2.782971, 2.680403, 43.00792], [2.760457, 0.047616, 25.314529], [2.762085, -0.000648, 33.175974], [2.776784, -0.073968, 41.059536], [-0.004372, 2.916262, 25.323085], [0.00027, 2.761352, 33.175974], [0.04794, 2.587368, 41.048974], [2.732417, 0.084467, 21.312894], [2.769036, 0.027332, 29.238325], [2.761915, -0.000864, 37.113827], [2.743755, -0.072489, 44.989027], [5.500589, 2.853731, 29.253486], [5.52373, 2.761136, 37.113827], [5.536072, 2.601369, 44.982218]]}}, "run_times": ["r²SCAN relaxation of a strained layer in the DFT code, 4 runs (20 atoms): 47 to 95 s each on 16 vCPUs (AMD EPYC, Intel Xeon).", "r²SCAN bands and permittivity of a strained layer in the DFT code, 2 runs (20 atoms): 72 s each on 16 vCPUs (AMD EPYC).", "r²SCAN, HSE06, dielectric-dependent hybrid and spin–orbit levels of a strained layer in the DFT code, 2 runs (20 atoms): 105 to 107 s each on 16 vCPUs (AMD EPYC).", "r²SCAN relaxation of the superlattice (120 atoms): 393 s on 16 vCPUs (AMD EPYC)."]}